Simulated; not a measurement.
{"formula": "CsTlBe2F8", "space_group": "C2/m", "property": "relaxed structure and formation energy", "method": {"name": "r²SCAN", "program": "our DFT code", "known_error": "On oxides and halides in our tests, it missed measured formation enthalpies by 0.07 eV per atom and volumes by 1% on average. Its competing phases and elements may have used any of our builds. Put on one zero, their energies agreed within 0.13 meV per atom in nine of ten, but about one magnetic run in fifty ended in another state."}, "notes": ["A learned potential took the relaxation's first steps, and DFT finished it. No distortion of lower symmetry was looked for, except any that an order of spins or orbitals brings, so the crystal may be unstable against one.", "The values with spin–orbit coupling rest on a further run, with no atom moved. All the others leave it out. In our tests on six compounds, our DFT code and VASP differed by 0.01 eV per atom on average in the coupling's effect on the formation energy.", "The hull is built from a list of measured and predicted phases of these elements, in the same method. Most of those were relaxed by a learned potential and then loosely by DFT, which in a few left the potential's cell as it was.", "Without spin–orbit coupling, which lowers free atoms of Tl, Pb, Bi and Po, the cohesive energy is too high.", "A label such as F1 counts that element's sites, in the structure's order.", "The formation energy is relative to bcc Cs, hcp Tl, hcp Be and F₂ molecules.", "Our list of phases has no other structure of this formula, so none was compared.", "The gap of a halide in r²SCAN is typically 25 to 35% too narrow, by our tests."], "values": {"formation_energy_eV_per_atom": -2.938, "energy_above_hull_meV_per_atom": 29, "cohesive_energy_eV_per_atom": 4.39, "band_gap_eV": 3.92, "gap_is_direct": false, "least_direct_gap_eV": 3.98, "density_g_per_cm3": 4.29, "volume_Å3_per_atom": 16.36, "magnetic_order": "none", "formation_energy_with_spin_orbit_eV_per_atom": -2.926, "band_gap_with_spin_orbit_eV": 3.93, "least_direct_gap_with_spin_orbit_eV": 3.98, "dimensions_of_bonding": 3, "is_polar": false, "nearest_neighbours_Å": {"Be–F": 1.48, "Tl–F": 2.16, "Cs–F": 3.08}, "neighbours": {"Cs": "10 F (2 at 3.08, 4 at 3.13 and 4 at 3.32 Å)", "Tl": "6 F (2 at 2.16 and 4 at 2.17 Å) [TlF₆ octahedron, angles 84 to 96°]", "Be": "4 F (1 at 1.48 and 3 at 1.58 Å) [BeF₄ tetrahedron, angles 104 to 118°]", "F1": "1 Be at 1.58 Å and 1 Tl at 2.16 Å", "F2": "1 Be at 1.48 Å and 3 Cs (1 at 3.08 and 2 at 3.32 Å)", "F3": "1 Be at 1.58 Å, 1 Tl at 2.17 Å and 1 Cs at 3.13 Å"}, "shortest_distances_of_other_pairs_Å": {"Tl–Be": 3.43, "Cs–Be": 3.83}, "lowest_mixture_of_other_formulas": [{"formula": "CsTl2F7", "space_group": "Cmmm", "share_of_atoms": 0.417, "formation_energy_eV_per_atom": -2.264, "structure_is_from": "Alexandria"}, {"formula": "CsBe2F5", "space_group": "P4_132", "share_of_atoms": 0.333, "formation_energy_eV_per_atom": -3.444, "structure_is_from": "the Materials Project"}, {"formula": "BeF2", "space_group": "P3_121", "share_of_atoms": 0.25, "formation_energy_eV_per_atom": -3.503, "structure_is_from": "the Materials Project"}], "energy_above_that_mixture_meV_per_atom": 29}, "structure": {"cell": {"a": 8.258, "b": 5.466, "c": 8.759, "beta": 96.75}, "sites": [["Cs", "2a", 0, 0, 0], ["Tl", "2c", 0, 0, 0.5], ["Be", "4i", 0.3869, 0, 0.6994], ["F", "4i", 0.2629, 0, 0.5481], ["F", "4i", 0.3187, 0, 0.8482], ["F", "8j", 0.0026, 0.2671, 0.3167]], "relaxed_in": "r²SCAN", "before_relaxation": {"source": "a calculated one from the Alexandria database", "space_group": "C2/m", "cell": {"a": 8.383, "b": 5.548, "c": 8.833, "beta": 98.08}, "sites": [["Cs", "2a", 0, 0, 0], ["Tl", "2c", 0, 0, 0.5], ["Be", "4i", 0.3901, 0, 0.7022], ["F", "4i", 0.2622, 0, 0.5506], ["F", "4i", 0.327, 0, 0.852], ["F", "8j", 0.0009, 0.2675, 0.315]]}}, "notes_on_the_results": {"notes": ["Through its 6 F, Tl shares corners with 6 Be. Through its 4 F, Be shares corners with 3 Tl. That count leaves out Cs.", "No moments survive from a start with parallel spins.", "The band gap is indirect, from a point near k = (0, 0.6, 0) to Γ. The least direct gap lies at Γ. Here k is in the reciprocal axes of the conventional cell."]}, "run_times": {"relaxation_and_ground_state": ["The learned potential PET-MAD, first guess at the structure, which DFT may not use (12 atoms): 12 s on 4 vCPUs (AMD EPYC).", "Our DFT code, r²SCAN single point, 3 runs (12 atoms): from 8 s (36 k-points) to 29 s (243 k-points) on 4 vCPUs (Intel Xeon), summing to 56 s.", "Our DFT code, r²SCAN relaxation (12 atoms, 50 k-points, 7 steps): 24 s on 4 vCPUs (Intel Xeon).", "Our DFT code, r²SCAN single point with band energies (12 atoms, 50 k-points, bands at 101 k-points): 5 s on 16 vCPUs (AMD EPYC).", "Our DFT code, r²SCAN single point with band energies, 2 runs (12 atoms, 50 k-points): 16 s (bands at 24 k-points) and 17 s (bands at 10 k-points) on 4 vCPUs (Intel Xeon).", "Our DFT code, r²SCAN+SOC single point with band energies (12 atoms, 36 k-points, bands at 11 k-points): 11 s on 16 vCPUs (Intel Xeon).", "Together these used 13 vCPU-minutes."]}}